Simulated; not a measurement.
{"formula": "C16H14BrCuN2O", "space_group": "P-1", "property": "orbital make-up of the electronic states", "method": {"name": "r²SCAN+rVV10, with Löwdin's projections of the states", "program": "our DFT code", "known_error": "In our tests on 61 crystals, our DFT code and VASP agreed within 0.05 eV on a centre and 1 point on a share nine times in ten, but another choice of orbitals often changes a share by 10 to 60% of itself, and typically moves a centre by 0.1 eV, or by 0.3 for an early metal's d and 0.7 for a metal's p."}, "notes": ["Our DFT code projects the states on free atoms' orbitals, made orthogonal by Löwdin's method, and our own script averages over energy, so counts and shares are approximate.", "A shell's centre is the mean energy of the middle 80% of its filled states, over all its element's atoms, and its marks are the means around their 10% and 90% points. Its count includes its share of the bonds, so a formally empty shell has one too.", "Energies are from the valence-band top, and states are counted down to −12 eV. A shell may have gaps between its marks, so its centre is a mean and needn't be a level. Weight in a distant band can pull a mark far out, and the centre too.", "The shares of the highest filled and the lowest empty state are means over any states that are degenerate with them. Those within 0.3 eV can differ, since a flatter band nearby can outweigh that state.", "The rest of the states lies in shells that aren't named, such as most elements' outer s, or in no orbital, as between the atoms. Most metals' empty p shells aren't projected on, so their neighbours' counts and shares take in part of that weight.", "These states are calculated without spin–orbit coupling, which would split Br 4p.", "The remaining notes are on the crystal's structure and ground state.", "r²SCAN binds monovalent Cu in oxides too weakly against divalent Cu and the metal, by about 0.1 eV for each Cu atom in our test against measurement. So it makes Cu₂O unstable against CuO and Cu, though the real one is stable. r²SCAN binds monovalent Cu in halides too weakly against divalent Cu and the metal, by 0.3 to 0.5 eV for each Cu atom in our tests against measurement. So it makes the real CuCl, CuBr and CuI unstable, and halides with less Cu too stable.", "r²SCAN+rVV10 puts Cu's and Ag's filled d levels too high, so such a compound's gap is typically 0.6 to 1.1 eV too narrow, and can close."], "caution": "Some of these results are doubtful; see the notes after them.", "values": {"filled_shells": {"N 2p": {"electrons_per_atom": 3.2, "centre_eV": -6.33, "lower_mark_eV": -10.4, "upper_mark_eV": -2.1}, "H 1s": {"electrons_per_atom": 0.7, "centre_eV": -6.56, "lower_mark_eV": -10.2, "upper_mark_eV": -4.2}, "Cu 3d": {"electrons_per_atom": 9.7, "centre_eV": -1.24, "lower_mark_eV": -3.4, "upper_mark_eV": -0.4}, "C 2p": {"electrons_per_atom": 2.7, "centre_eV": -5.99, "lower_mark_eV": -10.1, "upper_mark_eV": -2.3}, "O 2p": {"electrons_per_atom": 4.6, "centre_eV": -5.05, "lower_mark_eV": -8.2, "upper_mark_eV": -2.3}, "Br 4p": {"electrons_per_atom": 5.6, "centre_eV": -3.13, "lower_mark_eV": -4.6, "upper_mark_eV": -0.8}}, "shares_within_0.3_eV_of_the_valence_band_top_percent": {"Cu 3d": 64, "Br 4p": 22, "N 2p": 6, "C 2p": 4, "the rest": 4}, "shares_within_0.3_eV_of_the_conduction_band_bottom_percent": {"C 2p": 55, "N 2p": 24, "O 2p": 8, "Cu 3d": 7, "Br 4p": 2, "H 1s": 1, "the rest": 3}, "shares_of_the_highest_filled_state_percent": {"Cu 3d": 63, "Br 4p": 22, "N 2p": 6, "C 2p": 4, "the rest": 4}, "shares_of_the_lowest_empty_state_percent": {"C 2p": 55, "N 2p": 27, "O 2p": 8, "Cu 3d": 6, "Br 4p": 1, "the rest": 3}}, "structure": {"cell": {"a": 8.474, "b": 9.137, "c": 10.123, "alpha": 90.68, "beta": 97.64, "gamma": 114.71}, "sites": [["N", "2i", 0.1562, 0.4238, 0.0158], ["N", "2i", 0.3008, 0.652, 0.7469], ["H", "2i", 0.0046, 0.3159, 0.1646], ["H", "2i", 0.0783, 0.7792, 1.0014], ["H", "2i", 0.0728, 0.0803, 0.8539], ["H", "2i", 0.0973, 0.1452, 0.6916], ["H", "2i", 0.1028, 0.2015, 0.0962], ["H", "2i", 0.1646, -0.0053, 0.7462], ["H", "2i", 0.1848, 0.8288, 0.3869], ["H", "2i", 0.2868, 0.0902, 0.5188], ["H", "2i", 0.3268, 0.8088, 0.1947], ["H", "2i", 0.3275, 0.4407, 0.2755], ["H", "2i", 0.3478, 0.1456, 0.0245], ["H", "2i", 0.3696, 0.3525, 0.6467], ["H", "2i", 0.4322, 0.9469, 0.8714], ["H", "2i", 0.4668, 0.6661, 0.544], ["Cu", "2i", 0.1033, 0.5335, 0.6109], ["C", "2i", 0.0391, 0.2823, 0.0724], ["C", "2i", 0.1328, 0.4609, 0.8871], ["C", "2i", 0.1591, 0.1075, 0.7777], ["C", "2i", 0.2897, 0.9355, 0.3588], ["C", "2i", 0.2946, 0.6067, 0.8679], ["C", "2i", 0.3216, 0.5326, 0.0811], ["C", "2i", 0.3394, 0.2351, 0.8296], ["C", "2i", 0.3473, 0.0825, 0.4327], ["C", "2i", 0.3694, 0.9246, 0.2496], ["C", "2i", 0.3972, 0.5301, 0.2098], ["C", "2i", 0.4108, 0.6493, 0.9945], ["C", "2i", 0.4189, 0.2357, 0.9597], ["C", "2i", 0.4329, 0.3522, 0.7471], ["C", "2i", 0.4409, 0.7912, 0.7146], ["C", "2i", 0.4838, 0.2188, 0.398], ["C", "2i", 0.4967, 0.9393, 0.7877], ["O", "2i", 0.0044, 0.391, 0.8006], ["Br", "2i", 0.0825, 0.3294, 0.4525]], "relaxed_in": "r²SCAN+rVV10", "starting_structure": "a measured one from the Crystallography Open Database"}, "ground_state": {"method": "r²SCAN+rVV10", "program": "our DFT code", "energy_above_hull_meV_per_atom": 196, "magnetic_order": "none"}, "notes_on_the_results": {"notes": ["What a shell has below the lowest energy that is counted, as in the 2s bands of N, O and F, is left out, so its count can be short. That limit may run through a band here, so the marks and centres of N 2p, H 1s and C 2p may depend on it."]}, "run_times": {"this_property": ["Our DFT code, r²SCAN+rVV10 single point with density of states (70 atoms, 48 k-points, 336-point k-mesh for the density of states): 4.1 min on 16 vCPUs (AMD EPYC)."]}}